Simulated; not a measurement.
{"formula": "Ni2TiGa", "space_group": "Fm-3m", "property": "relaxed structure and ground state", "method": {"name": "r²SCANh", "program": "dft", "in_general": "The crystal is relaxed with density functional theory in a plane-wave PAW code, using r²SCANh, a hybrid of r²SCAN with a tenth of exact exchange, with spin. DFT starts from a learned potential's guess (PET-MAD or PET-OMat) where that lies near the starting structure, and from the starting structure too where the guess goes far. A few collinear magnetic orders are tried wherever a moment survives, and the relaxation keeps the starting symmetry unless such an order lowers it. All this is at 0 K, for perfectly ordered crystals, without zero-point energy, spin–orbit coupling, a Hubbard U or long-range dispersion forces. Here r²SCAN relaxes each crystal first and searches its magnetic orders. r²SCANh then relaxes it again on a coarser k-mesh, and its energy is corrected to the usual mesh by the change that r²SCAN shows between the two. That leaves an error of about 2 meV per atom in an insulator, and up to 20 in a metal. Where both functionals give a crystal no moments and a gap of over 0.15 eV, and r²SCAN shows that the coarser mesh displaces its structure, that is corrected in the same way.", "caveats": ["Elemental Ni's magnetic order and energy are in doubt, since its d orbitals have several states. In our tests in HSE06, a ferromagnet of lower symmetry lay 0.05 eV per atom below the cubic one that was compared."]}, "notes": ["r²SCANh began from r²SCAN's result, and ran on a coarser k-mesh. Its energy is corrected to the usual mesh by the change that r²SCAN shows between the two, which in a metal leaves it uncertain by 5 to 20 meV per atom.", "Elemental Ni's magnetic order and energy are in doubt, since its d orbitals have several states. In our tests in HSE06, a ferromagnet of lower symmetry lay 0.05 eV per atom below the cubic one that was compared."], "values": {"volume_Å3_per_atom": 12.31, "density_g_per_cm3": 7.92, "band_gap_eV": 0.0, "magnetic_order": "ferromagnetic", "net_spin_moment_μB_per_formula_unit": 0.68, "largest_atomic_spin_moment_μB": 0.23}, "structure": {"cell": {"a": 5.818}, "sites": [["Ni", "8c", 0.25, 0.25, 0.25], ["Ti", "4a", 0, 0, 0], ["Ga", "4b", 0.5, 0.5, 0.5]], "relaxed_in": "r²SCANh", "starting_structure": "a measured one from the Crystallography Open Database", "before_relaxation": {"space_group": "Fm-3m", "cell": {"a": 5.88}, "sites": [["Ni", "8c", 0.25, 0.25, 0.25], ["Ti", "4a", 0, 0, 0], ["Ga", "4b", 0.5, 0.5, 0.5]]}}, "measured": ["Measured at an unlisted temperature: a = 5.880 Å (Dopovidi Akademii Nauk Ukrains'koi RSR, page 1329, 1962; COD 1522461). The relaxed volume is 3.1% smaller."], "notes_on_the_results": {"notes": ["Relaxed Ni₂TiGa: space group Fm-3m, 4 atoms in the primitive cell, 12.31 Å³ per atom, 7.92 g/cm³", "Neighbours: Ni has 4 Ga at 2.52 Å, 4 Ti at 2.52 Å and 6 Ni at 2.91 Å. Ti has 8 Ni at 2.52 Å and 6 Ga at 2.91 Å. Ga has 8 Ni at 2.52 Å and 6 Ti at 2.91 Å.", "Formation energy: −0.577 eV per atom, from ferromagnetic fcc Ni (space group Fm-3m), hcp Ti (space group P6_3/mmc) and α-Ga (space group Cmce).", "Magnetism: ferromagnetic, with a net moment of 0.68 μB per formula unit (μ₀M = 0.162 T). The moments within atomic spheres, whose radii are about 0.4 of each atom's shortest bond and so grow with it, are Ni 0.23, Ti 0.17 μB. r²SCAN gives smaller moments or none. These came from a start with parallel high spins in r²SCANh, which ended 5 meV per atom below its run from r²SCAN's state, before any atom moved. Opposed spins of that size weren't tried, so they may lie lower.", "r²SCAN had relaxed the crystal to 12.40 Å³ per atom.", "Band gap (r²SCANh): none, so it is a metal."]}, "run_times": {"this_calculation": ["r²SCAN single point, 22 runs: from 3 s (4 atoms, 9×9×9 k-mesh, light settings) to 14 s (8 atoms, 432 k-points, spin-polarised, light settings) on 4 vCPUs, summing to 2.7 min.", "r²SCAN relaxation, 2 runs (4 atoms, 4 steps): 4 s (9×9×9 k-mesh) and 10 s (16×16×16 k-mesh) on 4 vCPUs (AMD EPYC).", "r²SCANh single point, 3 runs (4 atoms, 432 k-points): from 14 s to 43 s (spin-polarised) on 16 vCPUs (AMD EPYC), summing to 89 s.", "r²SCANh relaxation, 2 runs (4 atoms, 432 k-points, 4 steps): 56 s and 5.6 min (spin-polarised) on 16 vCPUs (AMD EPYC).", "Together these used 2.3 vCPU-hours."]}}